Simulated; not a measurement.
{"formula": "Mg5PdGa4", "space_group": "P4/mmm", "property": "optical response and colour of a metal", "method": {"name": "r²SCAN", "program": "dft", "known_error": "In our tests on 21 metals, its reflectance near 633 nm missed the measured one by 4 percentage points in the median, but by 19 to 28 in copper, TiN and AuAl₂, and in an earlier test by 38 in VN."}, "notes": ["The spectrum is that of independent particles, without local fields or spin–orbit coupling. The free electrons' damping isn't calculated, but taken as 0.1 eV. The transitions between bands are smeared by 0.1 eV, and their lifetimes, which would smooth peaks and dips, are left out.", "A reflectance is a flat surface's at normal incidence, and the colour is that of its mirror reflection in daylight. They and ε are means over polarisations. The film is free-standing and has that mean ε, and the sunlight is AM1.5G. The sphere is far smaller than the wavelength, and a value for a range is a mean over photon energy. The dip is the lowest clear local minimum from 390 to 750 nm, and its place is only rough.", "The lowest plasmon is taken as the first energy at which ε₁ rises through zero with an ε₂ under 2, or under 5 if that zero is sharp. The strongest peak of energy loss can lie far higher. Over 8 eV ε₁ often grazes zero, so the plasmon can be many eV wide, and another zero could have counted. Its energy hasn't been tested against measurement."], "structure": {"cell": {"a": 3.246, "c": 17.068}, "sites": [["Mg", "1a", 0, 0, 0], ["Mg", "2g", 0, 0, 0.2093], ["Mg", "2g", 0, 0, 0.4126], ["Pd", "1d", 0.5, 0.5, 0.5], ["Ga", "2h", 0.5, 0.5, 0.105], ["Ga", "2h", 0.5, 0.5, 0.3124]], "relaxed_in": "r²SCAN", "starting_structure": "a calculated one from the Alexandria database"}, "values": {"unscreened_plasma_energy_of_free_electrons_eV": 8.21, "least_unscreened_plasma_energy_over_polarisations_eV": 7.04, "polarisation_of_plasmon_and_onset": "across c", "lowest_plasmon_eV": 13.03, "interband_onset_eV": null, "reflectance_percent": {"450 nm": 59, "550 nm": 83, "633 nm": 91, "650 nm": 91}, "permittivity_at_633_nm": {"ε1": -25, "ε2": 6.8}, "dip_in_reflectance": {"wavelength_nm": 450, "reflectance_percent": 59}, "interband_ε2": {"0.5 eV": 152, "0.75 eV": 87, "1 eV": 42, "1.25 eV": 19, "1.5 eV": 12, "2 eV": 5.8, "3 eV": 13, "5 eV": 2.2}, "plasmonic_quality_−ε1/ε2_at_633_nm": 3.7, "colour_CIELAB": {"L*": 93, "a*": 0, "b*": 16, "C*": 16}, "sunlight_absorbed_by_an_opaque_piece_percent": 14, "daylight_through_a_10_nm_film_percent": 33, "width_of_hyperbolic_range_eV": 0.0, "absorption_of_a_small_sphere_in_water_um2_per_um3": {"400 to 700 nm": 14, "700 to 1350 nm": 0.82}, "mean_interband_ε2_from_800_to_2500_nm": 57}, "ground_state": {"method": "r²SCAN", "program": "dft", "energy_above_hull_meV_per_atom": 55, "magnetic_order": "none"}, "notes_on_the_results": {"notes": ["The free electrons' plasma energy is 8.21 eV (8.7 across c and 7.0 along c). The plasmon is given for light polarised across c, where the crystal conducts best. With the transitions between bands, the lowest plasmon lies at 13.03 eV, where that polarisation's ε₁ rises through zero and ε₂, with the free electrons' part, is 0.35.", "Up to 8 eV, the mean ε₂ of the transitions between bands has a local peak of 14 at 2.9 eV. For light polarised across c, the ε₂ of the transitions between bands is already over 1 at 0.3 eV, the lowest energy that is looked at, so no onset is given. A clear window, in which it stays under 1 just above the plasmon, is looked for only where the plasmon lies under 5 eV.", "At 633 nm, depending on the polarisation, it reflects 92% across c and 87% along c, a contrast of 5 points.", "Between 0.5 and 5 eV, a small sphere of it in water absorbs with its most prominent peak at 2.64 eV, where its cross-section for each volume is 27 μm² per μm³ and ε is −6.3 + 7.8i for the polarisation that absorbs most. By 5 eV that cross-section has risen further, to 126. The sphere's plasmon needs ε₁ near −3.5 and a small ε₂."]}, "run_times": {"this_property": ["r²SCAN single point with independent-particle optics (10 atoms, 507 k-points, 121 bands, k·p interpolation between the k-points): 1.8 min on 4 vCPUs (AMD EPYC)."]}}